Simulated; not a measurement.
{"formula": "Ir2MoAl", "space_group": "P4/mmm", "property": "plasma frequency and Fermi velocity", "method": {"name": "r²SCAN", "program": "The DFT code and BoltzTraP2 26.3.1", "known_error": "In our tests on 28 metals, its plasma frequencies missed the measured ones by 13% in the median and were mostly too high, most of all in the magnets Fe and FeSn, at 1.7 and 2.6 times the measured."}, "notes": ["BoltzTraP2 interpolated the bands from 324 irreducible k-points. The sums over the Fermi surface are at 300 K, without spin–orbit coupling. The plasma frequency is Drude's, unscreened. All electrons are taken to have one mean free path λ, which isn't calculated. Correlations that make electrons heavier are left out."], "values": {"plasma_frequency_eV": 5.79, "rms_fermi_velocity_1e5_m_per_s": 8.88, "resistivity_times_mean_free_path_1e-16_ohm_m2": 13.3, "lowest_plasma_frequency_eV": 5.63, "highest_plasma_frequency_eV": 5.87, "resistivity_times_mean_free_path_along_best_axis_1e-16_ohm_m2": 12.8, "resistivity_times_mean_free_path_along_worst_axis_1e-16_ohm_m2": 14.5}, "structure": {"cell": {"a": 2.837, "c": 7.002}, "sites": [["Ir", "2g", 0, 0, 0.268], ["Mo", "1c", 0.5, 0.5, 0], ["Al", "1d", 0.5, 0.5, 0.5]], "relaxed_in": "r²SCAN", "starting_structure": "a calculated one from the Alexandria database"}, "ground_state": {"method": "r²SCAN", "program": "dft", "energy_above_hull_meV_per_atom": 11, "magnetic_order": "none"}, "notes_on_the_results": {"notes": ["The plasma frequency is 5.87 eV in the ab plane and 5.63 along c, with a root mean square of 5.79. On their own k-mesh, these sums have 0.23 states per eV and atom at the Fermi level.", "The resistivity times λ is 12.8 × 10⁻¹⁶ Ω m² in the ab plane and 14.5 along c, with a harmonic mean of 13.3."]}, "run_times": {"this_property": ["r²SCAN single point with band energies, 3 runs (4 atoms, 768 k-points): from 9 s (bands at 135 k-points) to 10 s (bands at 320 k-points) on 4 vCPUs (AMD EPYC), summing to 28 s.", "BoltzTraP2, band interpolation and Boltzmann transport, 2 runs (4 atoms, 5 bands): 9 s (135 irreducible k-points) and 9 s (324 irreducible k-points) on 4 vCPUs (AMD EPYC).", "Together these used 3.1 vCPU-minutes."]}}